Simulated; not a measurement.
{"formula": "Y5Pd2Sn", "space_group": "I4/mcm", "property": "orbital make-up of the electronic states", "method": {"name": "r²SCAN, with Löwdin's projections of the states", "program": "our DFT code", "known_error": "In our tests on 61 crystals, our DFT code and VASP agreed within 0.05 eV on a centre and 1 point on a share nine times in ten, but another choice of orbitals often changes a share by 10 to 60% of itself, and typically moves a centre by 0.1 eV, or by 0.3 for an early metal's d and 0.7 for a metal's p."}, "notes": ["Our DFT code projects the states on free atoms' orbitals, made orthogonal by Löwdin's method, and our own script averages over energy, so counts and shares are approximate.", "A shell's centre is the mean energy of the middle 80% of its filled states, over all its element's atoms, and its marks are the means around their 10% and 90% points. Its count includes its share of the bonds, so a formally empty shell has one too.", "Energies are from the Fermi level, and states are counted down to −12 eV, or −17 for Y 4d, Sn 5s and Sn 5p. A shell may have gaps between its marks, so its centre is a mean and needn't be a level. Weight in a distant band can pull a mark far out, and the centre too.", "Densities of states are of both spins, and are converged to about 5%, except beside narrow peaks and in dips. Those at the Fermi level are averaged over about 0.1 eV, so beside a steep edge they take in its tail.", "The rest of the states lies in shells that aren't named, such as most elements' outer s, or in no orbital, as between the atoms. Most metals' empty p shells aren't projected on, so their neighbours' counts and shares take in part of that weight.", "The d shell of Y is wide enough to take in part of the neighbours' states, so its weight in the filled states and at the Fermi level can be too high.", "These states are calculated without spin–orbit coupling, which would split Sn 5p."], "values": {"filled_shells": {"Y 4d": {"electrons_per_atom": 2.0, "centre_eV": -1.72, "lower_mark_eV": -4.2, "upper_mark_eV": -0.2}, "Pd 4d": {"electrons_per_atom": 9.3, "centre_eV": -3.55, "lower_mark_eV": -4.1, "upper_mark_eV": -2.8}, "Sn 5s": {"electrons_per_atom": 1.4, "centre_eV": -7.61, "lower_mark_eV": -7.8, "upper_mark_eV": -5.7}, "Sn 5p": {"electrons_per_atom": 3.3, "centre_eV": -2.15, "lower_mark_eV": -3.7, "upper_mark_eV": -0.8}}, "states_at_the_fermi_level_per_eV_per_atom": 0.9, "mean_states_per_eV_per_atom_in_ranges_from_the_fermi_level": {"−1.5 to 0 eV": 0.59, "−0.3 to 0 eV": 0.99, "0 to 0.3 eV": 0.82, "0 to 1.5 eV": 1.11}, "shares_at_the_fermi_level_percent": {"Y 4d": 76, "Pd 4d": 4, "Sn 5p": 3, "the rest": 17}, "states_at_the_fermi_level_per_eV_per_atom_of_its_element": {"Y 4d": 1.09, "Pd 4d": 0.14, "Sn 5s": 0.018, "Sn 5p": 0.25}}, "structure": {"cell": {"a": 7.829, "c": 13.519}, "sites": [["Y", "4c", 0, 0, 0], ["Y", "16l", 0.1574, 0.6574, 0.1419], ["Pd", "8h", 0.3656, 0.8656, 0], ["Sn", "4a", 0, 0, 0.25]], "relaxed_in": "r²SCAN", "starting_structure": "a calculated one from the Alexandria database"}, "ground_state": {"method": "r²SCAN", "program": "our DFT code", "energy_above_hull_meV_per_atom": 17, "magnetic_order": "none"}, "notes_on_the_results": {"notes": ["Within 1.5 eV of the Fermi level the density of states, per eV and atom and averaged over about 0.1 eV, is highest (1.35) at +0.70 eV. Within 1.5 eV of the Fermi level it is lowest (0.098) at −1.40 eV."]}, "run_times": {"this_property": ["Our DFT code, r²SCAN single point with density of states (16 atoms, 6×6×6 k-mesh, 10×10×10 k-mesh for the density of states): 46 s on 16 vCPUs (AMD EPYC)."]}}